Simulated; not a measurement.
{"formula": "Nb5NiRu6", "space_group": "Immm", "property": "Mössbauer parameters", "of": {"nucleus": "99Ru"}, "method": {"name": "r²SCAN", "program": "dft", "known_error": "In our tests its isomer shifts missed 11 measured ones by 0.06 mm/s on average, of a range of 1.9."}, "notes": ["The parameters are for atoms at rest. Velocities are for the γ ray of 89.4 keV. The coupling is eQVzz, for the excited level's tabulated quadrupole moment Q of +231 mb (Stone, IAEA, INDC(NDS)-0833, 2021). A site's number counts its element's sites in the structure's order.", "The isomer shift is against Ru metal, from the density at the nucleus by a straight line that is fitted to the measured shifts of 11 sites. Four of those are complex ions, which we calculated in salts of our own choice. We haven't compared this nucleus's calculated couplings with measured ones.", "Where the asymmetry is near 1, the signs and Vzz's axis say little."], "structure": {"cell": {"a": 4.287, "b": 6.681, "c": 12.786}, "sites": [["Nb", "2a", 0, 0, 0], ["Nb", "4i", 0, 0, 0.3581], ["Nb", "4j", 0.5, 0, 0.1786], ["Ni", "2d", 0.5, 0, 0.5], ["Ru", "4h", 0, 0.2732, 0.5], ["Ru", "8l", 0, 0.2367, 0.1674]], "relaxed_in": "r²SCAN", "starting_structure": "a calculated one from the Alexandria database"}, "values": {"sites": {"Ru1": {"isomer_shift_mm_per_s": -0.03, "quadrupole_coupling_mm_per_s": 0.21, "Vzz_1e21_V_per_m2": 2.66, "asymmetry": 0.95, "Vzz_axis": "along c"}, "Ru2": {"isomer_shift_mm_per_s": -0.02, "quadrupole_coupling_mm_per_s": 0.34, "Vzz_1e21_V_per_m2": 4.37, "asymmetry": 0.64, "Vzz_axis": "at 19° to its shortest bond (to Nb)"}}, "mean_isomer_shift_mm_per_s": -0.02}, "ground_state": {"method": "r²SCAN", "program": "dft", "energy_above_hull_meV_per_atom": 59, "magnetic_order": "none"}, "notes_on_the_results": {"notes": ["By Löwdin's projections, Ru1's d orbitals hold 7.35 electrons, and dxy + dx²−y² − (dxz + dyz)/2 − dz² is +0.07, with z along the axis of Vzz; Ru2's d orbitals hold 7.32 electrons, and dxy + dx²−y² − (dxz + dyz)/2 − dz² is 0.00, with z along the axis of Vzz. These counts move charge from anions to cations, so they compare only between sites with like neighbours, and to about 0.03 electron. A positive imbalance makes Vzz more positive, but uneven p orbitals, which aren't counted, often outweigh it."]}, "run_times": {"this_property": ["r²SCAN single point with electric field gradients (12 atoms, 1,080 k-points): 23 s on 16 vCPUs (AMD EPYC).", "r²SCAN single point with electric field gradients (12 atoms, 480 k-points): 37 s on 4 vCPUs (AMD EPYC).", "r²SCAN single point (12 atoms, 480 k-points): 39 s on 4 vCPUs (AMD EPYC).", "Together these used 11 vCPU-minutes."]}}